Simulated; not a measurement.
{"formula": "Ca3Ag3Sb2As", "space_group": "P-62m", "property": "band gap", "method": {"name": "HSE06, without phonons or spin–orbit coupling, but for the values that name the coupling", "program": "dft", "known_error": "In our tests HSE06 closed several narrow gaps, of up to 0.3 eV, and an optical one of 0.75 eV. A zero can also be false where the real crystal has a lower symmetry."}, "notes": ["The change that spin–orbit coupling makes to the gap is from HSE06 made self-consistent with it.", "A gap that the coupling opens usually lies between inverted bands.", "The remaining notes are on the crystal's structure and ground state.", "The ground state's two gaps alone don't show whether spin–orbit coupling has inverted the bands."], "caution": "The crystal's structure or ground state is in some doubt; see the notes after the results.", "structure": {"cell": {"a": 7.433, "c": 4.479}, "sites": [["Ca", "3f", 0.399, 0, 0], ["Ag", "3g", 0.7596, 0, 0.5], ["Sb", "2d", "1/3", "2/3", 0.5], ["As", "1a", 0, 0, 0]], "relaxed_in": "r²SCAN", "starting_structure": "a calculated one from the Open Quantum Materials Database"}, "values": {"band_gap_eV": 0.0, "band_gap_with_spin_orbit_eV": 0.08}, "ground_state": {"method": "r²SCAN", "program": "dft", "energy_above_hull_meV_per_atom": 23, "band_gap_eV": 0.0, "band_gap_with_spin_orbit_eV": 0.09, "magnetic_order": "none"}, "notes_on_the_results": {"notes": ["The bands touch, cross or nearly do, so any gap is under 0.05 eV.", "The band edges aren't followed once the gap has closed, so how far the bands overlap or have crossed is unknown.", "The remaining notes are on the crystal's structure and ground state.", "The ground state's bands, in r²SCAN, touch or overlap only slightly, and that functional can close a real gap."]}, "run_times": {"this_property": ["HSE06 single point with band energies, 2 runs (9 atoms, 96 k-points): 55 s (bands at 2 k-points) and 77 s (bands at 13 k-points) on 16 vCPUs.", "HSE06+SOC single point with band energies, 5 runs (9 atoms, 96 k-points): from 3.9 min (bands at 3 k-points) to 7.3 min (bands at 14 k-points) on 32 vCPUs (AMD EPYC), summing to 30 min.", "Together these used 16 vCPU-hours."]}}